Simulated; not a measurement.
{"material": "P4₂/mnm TaO₂(110) on Im-3m W(110)", "family": "joints between two conductors", "design": {"substrate": "W", "film": "TaO2", "fit": 1}, "method": "One abrupt interface between two stoichiometric slabs in vacuum, at 0 K, with the film strained to the substrate. Indices are on the axes of each space group's standard setting. Each crystal was relaxed beforehand in r²SCAN+rVV10 in VASP. The learned potential PET-MAD ranked its faces and endings, and with D3 chose the arrangement, and but for magnetic metals and some other magnets set the film's thinning and inner displacements and each slab's far face, which DFT holds as they are. r²SCAN+rVV10 in our DFT code (PAW, 480 eV, dipole correction) relaxed up to 6 Å on each side of the interface, and the same atoms of each slab alone, for up to three pairs of endings. The values are those of the pair with the highest work of separation less the cost of its two cuts, which is the potential's less what the bare slabs gain in DFT.", "check_against_measurements": {"summary": "The works were compared with published values for 30 pairs. The 6 pairs of solid elements, whose values rest on estimated surface energies, were 0.27 J/m² off (root mean square), but the 24 of a metal on a carbide, nitride or boride, mostly measured as liquid drops and then raised by 28% (the median by which the solid metals' calculated surface energies exceed their liquids' measured surface tensions), were 1.3 J/m² too high on average, and their differences hardly beat predicting none (1.15 against 1.26 J/m²). The work functions of 41 faces, nearly all of elements, were 0.31 eV off, and 0.11 eV too low on average. Works between other compounds, and the distance, are unchecked. About a fifth of the library was added after this comparison: most of its magnets, ordered alloys and semimetals, every crystal of over 24 atoms, and those with Pr, Nd or a noble gas.", "properties": {"work of separation": {"bar": "missed, with an error in a change of 1.18 J/m², against a bar of 0.45 and 1.44 for predicting no change", "least_change_taken_as_resolved": "1.45 J/m²"}, "contact potential": {"bar": "missed, with an error in a change of 0.41 eV, against a bar of 0.30 and 0.82 for predicting no change", "least_change_taken_as_resolved": "0.45 eV"}}}, "warnings": ["Nothing tests how far the two crystals would react in time, or whether this interface could be grown. Other faces, endings or oxygen contents can give very different values."], "substrate": {"formula": "W", "space_group": "Im-3m", "lattice_lengths_A": [3.159, 3.159, 3.159], "face": "(110)", "cells_in_the_ending": 1, "outer_planes_before_relaxing": "W, W at 2.2 Å", "bare_work_function_eV": 5.03}, "film": {"formula": "TaO2", "space_group": "P4_2/mnm", "lattice_lengths_A": [4.948, 4.948, 2.853], "face": "(110)", "cells_in_the_ending": 1, "outer_planes_before_relaxing": "O, Ta₂O₂ at 1.5 Å", "on_the_relaxed_bare_face": "each element's outermost atom lies at a depth of 0.0 Å for O and 1.3 Å for Ta", "note": "The lattice lengths are the unstrained crystal's, and the bare levels the strained film's.", "bare_work_function_eV": 3.91}, "fit": "4 cells of TaO₂(110) on 11 of W(110), with [1-10] along [3-3-1], in 77.6 Å² and 162 atoms; the film is strained by +0.2% and −3.0% in the plane and +0.6% along its normal", "values": {"work_of_separation_J_per_m2": 2.97, "shortest_distance_across_A": 2.0, "contact_potential_eV": -1.12}, "standard_errors": {}, "definitions": {"work_of_separation_J_per_m2": "The energy to part the interface into two relaxed slabs, with the film still strained.", "shortest_distance_across_A": "The shortest distance between an atom of the substrate and one of the film.", "contact_potential_eV": "The film's work function less the substrate's, on the bare faces that join."}, "search": ["the learned potential PET-MAD, with D3's dispersion, relaxed 32 placings, and has a work of separation of 2.72 J/m² for this one", "TaO₂ ends, before relaxing and in one cell of its face, in O, Ta₂O₂ at 1.5 Å"], "other_endings": [], "bonding": "shortest distance across 2.00 Å (O–W, the film's atom first); contacts within 1.17 times their covalent radii and 0.7 Å of both atoms' shortest: O–W 9.0 per nm² at 2.00–2.32 Å, Ta–W 11.6 per nm² at 2.83–3.51 Å", "structure": {"cell_A": [[-6.383, 2.579, 0.0], [-4.559, -10.317, 0.0], [0.0, 0.0, 40.32]], "symbols": "W W W W W W W W W W W W W W W W W W W W W W W W W W W W W W W W W W W W W W W W W W W W W W W W W W W W W W W W W W W W W W W W W W O Ta Ta O O O O Ta Ta O O O O Ta Ta O O O O Ta Ta O O O O Ta Ta O O O O Ta Ta O O O O Ta Ta O O O O Ta Ta O O O O Ta Ta O O O O Ta Ta O O O O Ta Ta O O O O Ta Ta O O O O Ta Ta O O O O Ta Ta O O O O Ta Ta O O O O Ta Ta O O O", "substrate_atoms": 66, "positions_from_the_learned_potential_A": [[-7.29, -6.45, 7.06], [-8.21, -7.74, 9.21], [-7.3, -6.45, 11.43], [-8.21, -7.73, 13.67], [-7.32, -6.42, 15.89], [-8.26, -7.72, 18.14], [-8.21, -3.87, 7.06], [-9.12, -5.16, 9.21], [-8.21, -3.87, 11.43], [-9.13, -5.15, 13.68], [-8.21, -3.88, 15.92], [-9.16, -5.22, 18.18], [-4.56, -6.45, 7.06], [-5.47, -7.74, 9.21], [-4.56, -6.45, 11.43], [-5.47, -7.73, 13.67], [-4.59, -6.43, 15.92], [-5.56, -7.62, 18.06], [-5.47, -3.87, 7.06], [-6.38, -5.16, 9.21], [-5.47, -3.87, 11.43], [-6.38, -5.16, 13.67], [-5.46, -3.86, 15.92], [-6.5, -5.15, 18.19], [-6.38, -1.29, 7.06], [-7.29, -2.58, 9.21], [-6.38, -1.29, 11.43], [-7.29, -2.59, 13.67], [-6.36, -1.32, 15.87], [-7.19, -2.6, 18.16], [-2.73, -3.87, 7.06], [-3.65, -5.16, 9.21], [-2.74, -3.87, 11.43], [-3.65, -5.16, 13.66], [-2.71, -3.89, 15.9], [-3.64, -5.15, 18.06], [-3.65, -1.29, 7.06], [-4.56, -2.58, 9.21], [-3.65, -1.29, 11.43], [-4.55, -2.59, 13.67], [-3.63, -1.29, 15.92], [-4.53, -2.54, 18.13], [-4.56, 1.29, 7.06], [-5.47, 0.0, 9.21], [-4.56, 1.29, 11.43], [-5.47, -0.01, 13.66], [-4.56, 1.29, 15.85], [-5.42, -0.01, 18.11], [-0.91, -1.29, 7.06], [-1.82, -2.58, 9.21], [-0.91, -1.29, 11.43], [-1.82, -2.58, 13.66], [-0.89, -1.3, 15.9], [-1.75, -2.69, 18.05], [-6.38, -9.02, 7.06], [-2.73, 0.0, 9.21], [-6.38, -9.03, 11.43], [-2.73, -0.0, 13.67], [-6.41, -9.01, 15.91], [-2.72, 0.12, 18.09], [-10.03, -6.45, 7.06], [-10.94, -7.74, 9.21], [-10.03, -6.45, 11.43], [-4.57, -10.31, 13.67], [-10.04, -6.44, 15.94], [-6.4, 2.45, 18.09], [-5.68, -1.3, 33.26], [-2.49, -2.6, 31.65], [-6.24, -2.6, 31.99], [-8.16, -1.85, 32.12], [-4.33, -3.35, 32.15], [-5.67, -1.31, 30.49], [-2.5, -2.58, 29.8], [-5.69, -1.3, 28.33], [-3.07, -3.88, 28.25], [-4.9, -3.18, 28.41], [-7.62, -1.99, 28.43], [-2.49, -2.59, 26.79], [-5.68, -1.3, 26.31], [-2.54, -2.66, 24.82], [-6.33, -2.76, 24.7], [-8.07, -1.89, 24.85], [-4.45, -3.28, 24.89], [-5.69, -1.3, 23.54], [-2.52, -2.43, 22.89], [-5.8, -1.24, 20.58], [-3.07, -3.73, 21.4], [-5.0, -3.03, 21.27], [-7.63, -1.94, 21.28], [-2.76, -2.53, 19.8], [-6.82, -3.88, 33.26], [-3.63, -5.18, 31.65], [-7.38, -5.18, 31.99], [-9.3, -4.43, 32.12], [-5.46, -5.93, 32.15], [-6.81, -3.88, 30.49], [-3.64, -5.16, 29.8], [-6.83, -3.88, 28.33], [-4.21, -6.46, 28.25], [-6.04, -5.76, 28.41], [-8.75, -4.57, 28.43], [-3.63, -5.17, 26.79], [-6.82, -3.88, 26.31], [-3.62, -5.13, 24.77], [-7.39, -5.17, 24.71], [-9.26, -4.45, 24.82], [-5.53, -5.9, 24.82], [-6.81, -3.87, 23.18], [-3.65, -5.16, 22.79], [-6.84, -3.86, 20.83], [-4.2, -6.56, 21.37], [-6.01, -5.74, 21.25], [-8.67, -4.63, 21.29], [-3.63, -5.13, 20.07], [-7.96, -6.46, 33.26], [-4.77, -7.76, 31.65], [-8.52, -7.76, 31.99], [-10.44, -7.01, 32.12], [-6.6, -8.51, 32.15], [-7.95, -6.46, 30.49], [-4.78, -7.74, 29.8], [-7.97, -6.45, 28.33], [-5.35, -9.04, 28.25], [-7.18, -8.33, 28.41], [-9.89, -7.15, 28.43], [-4.77, -7.75, 26.79], [-7.96, -6.46, 26.31], [-4.8, -7.81, 24.82], [-8.46, -7.57, 24.69], [-10.35, -7.08, 24.89], [-6.74, -8.47, 24.88], [-7.94, -6.48, 23.18], [-4.74, -7.81, 22.87], [-7.88, -6.47, 20.75], [-5.29, -9.0, 21.28], [-7.21, -8.36, 21.23], [-9.8, -7.23, 21.24], [-4.45, -7.79, 19.77], [-4.54, 1.28, 33.26], [-1.35, -0.02, 31.65], [-5.1, -0.02, 31.99], [-7.02, 0.73, 32.12], [-3.19, -0.77, 32.15], [-4.53, 1.27, 30.49], [-1.36, -0.0, 29.8], [-4.55, 1.28, 28.33], [-1.93, -1.3, 28.25], [-3.76, -0.6, 28.41], [-6.48, 0.58, 28.43], [-1.35, -0.01, 26.79], [-4.54, 1.28, 26.31], [-1.32, 0.04, 24.76], [-5.11, -0.0, 24.78], [-7.0, 0.71, 24.87], [-3.23, -0.73, 24.88], [-4.55, 1.28, 23.54], [-1.35, 0.02, 22.78], [-4.56, 1.3, 20.53], [-2.01, -1.28, 21.3], [-3.91, -0.52, 21.21], [-6.48, 0.59, 21.21], [-1.36, 0.0, 19.77]], "relaxed_positions_A": [[-7.29, -6.45, 7.06], [-8.21, -7.74, 9.21], [-7.3, -6.45, 11.43], [-8.21, -7.74, 13.67], [-7.31, -6.43, 15.9], [-8.22, -7.76, 18.18], [-8.21, -3.87, 7.06], [-9.12, -5.16, 9.21], [-8.21, -3.87, 11.43], [-9.13, -5.15, 13.68], [-8.21, -3.87, 15.91], [-9.1, -5.18, 18.15], [-4.56, -6.45, 7.06], [-5.47, -7.74, 9.21], [-4.56, -6.45, 11.43], [-5.48, -7.74, 13.67], [-4.56, -6.44, 15.9], [-5.55, -7.64, 18.04], [-5.47, -3.87, 7.06], [-6.38, -5.16, 9.21], [-5.47, -3.87, 11.43], [-6.39, -5.16, 13.68], [-5.48, -3.88, 15.94], [-6.47, -5.16, 18.15], [-6.38, -1.29, 7.06], [-7.29, -2.58, 9.21], [-6.38, -1.29, 11.43], [-7.29, -2.58, 13.67], [-6.38, -1.31, 15.9], [-7.24, -2.59, 18.17], [-2.73, -3.87, 7.06], [-3.65, -5.16, 9.21], [-2.74, -3.87, 11.43], [-3.65, -5.16, 13.67], [-2.72, -3.87, 15.93], [-3.63, -5.18, 18.06], [-3.65, -1.29, 7.06], [-4.56, -2.58, 9.21], [-3.65, -1.29, 11.43], [-4.55, -2.59, 13.68], [-3.65, -1.3, 15.94], [-4.54, -2.54, 18.15], [-4.56, 1.29, 7.06], [-5.47, 0.0, 9.21], [-4.56, 1.29, 11.43], [-5.47, -0.0, 13.67], [-4.55, 1.28, 15.88], [-5.47, -0.05, 18.1], [-0.91, -1.29, 7.06], [-1.82, -2.58, 9.21], [-0.91, -1.29, 11.43], [-1.82, -2.58, 13.68], [-0.9, -1.3, 15.92], [-1.82, -2.69, 18.14], [-6.38, -9.02, 7.06], [-2.73, 0.0, 9.21], [-6.38, -9.03, 11.43], [-2.74, -0.01, 13.67], [-6.39, -9.02, 15.91], [-2.74, 0.09, 18.12], [-10.03, -6.45, 7.06], [-10.94, -7.74, 9.21], [-10.03, -6.45, 11.43], [-4.57, -10.32, 13.68], [-10.03, -6.44, 15.91], [-6.31, 2.48, 18.04], [-6.18, -1.23, 32.98], [-2.98, -2.53, 31.36], [-6.73, -2.52, 31.71], [-8.65, -1.78, 31.83], [-4.82, -3.28, 31.87], [-6.16, -1.23, 30.2], [-3.0, -2.51, 29.52], [-6.18, -1.22, 28.05], [-3.56, -3.8, 27.96], [-5.4, -3.1, 28.13], [-8.11, -1.92, 28.14], [-2.99, -2.52, 26.5], [-6.18, -1.23, 26.02], [-3.02, -2.61, 24.45], [-6.8, -2.67, 24.47], [-8.51, -1.8, 24.7], [-4.95, -3.17, 24.7], [-6.19, -1.23, 23.26], [-2.86, -2.22, 22.55], [-6.22, -1.19, 20.58], [-3.59, -3.79, 21.6], [-5.44, -3.01, 21.29], [-8.12, -1.88, 21.37], [-3.11, -2.63, 19.89], [-7.32, -3.81, 32.98], [-4.12, -5.11, 31.36], [-7.87, -5.1, 31.71], [-9.79, -4.36, 31.83], [-5.96, -5.86, 31.87], [-7.3, -3.81, 30.2], [-4.14, -5.09, 29.52], [-7.32, -3.8, 28.05], [-4.7, -6.38, 27.96], [-6.54, -5.68, 28.13], [-9.25, -4.5, 28.14], [-4.12, -5.09, 26.5], [-7.32, -3.81, 26.02], [-4.08, -5.02, 24.42], [-7.88, -5.08, 24.49], [-9.75, -4.39, 24.54], [-6.03, -5.83, 24.55], [-7.32, -3.82, 22.97], [-4.29, -5.39, 22.47], [-7.33, -3.69, 20.78], [-4.74, -6.57, 20.82], [-6.52, -5.54, 20.95], [-9.13, -4.57, 21.02], [-4.01, -4.94, 20.02], [-8.46, -6.39, 32.98], [-5.26, -7.68, 31.36], [-9.01, -7.68, 31.71], [-10.93, -6.93, 31.83], [-7.1, -8.43, 31.87], [-8.44, -6.39, 30.2], [-5.28, -7.67, 29.52], [-8.46, -6.38, 28.05], [-5.84, -8.96, 27.96], [-7.68, -8.26, 28.13], [-10.39, -7.08, 28.14], [-5.26, -7.67, 26.5], [-8.46, -6.38, 26.02], [-5.28, -7.72, 24.39], [-8.97, -7.53, 24.45], [-10.84, -6.97, 24.7], [-7.21, -8.38, 24.66], [-8.42, -6.36, 22.99], [-5.25, -7.74, 22.41], [-8.37, -6.52, 20.77], [-6.01, -8.94, 20.86], [-7.79, -8.29, 21.47], [-10.18, -7.27, 21.2], [-4.46, -8.21, 19.61], [-5.04, 1.35, 32.98], [-1.84, 0.05, 31.36], [-5.59, 0.05, 31.71], [-7.51, 0.8, 31.83], [-3.68, -0.7, 31.87], [-5.02, 1.35, 30.2], [-1.86, 0.07, 29.52], [-5.04, 1.36, 28.05], [-2.42, -1.23, 27.96], [-4.26, -0.52, 28.13], [-6.97, 0.66, 28.14], [-1.85, 0.06, 26.5], [-5.04, 1.35, 26.02], [-1.81, 0.11, 24.44], [-5.61, 0.03, 24.52], [-7.47, 0.8, 24.6], [-3.72, -0.64, 24.59], [-5.07, 1.37, 23.3], [-1.78, 0.11, 22.49], [-4.95, 1.26, 20.56], [-2.43, -1.07, 20.97], [-4.37, -0.54, 21.29], [-6.9, 0.62, 21.15], [-1.24, -0.18, 19.57]], "largest_force_eV_per_A": 0.072}, "run_times": ["structure search with the learned potential PET-MAD and D3 (162 atoms): 300 s on 16 vCPUs (Intel Xeon).", "r²SCAN+rVV10 relaxation of a slab in our DFT code, 4 runs (66 to 162 atoms): 68 to 2,853 s each on 16 vCPUs (Intel Xeon).", "r²SCAN+rVV10 single point of a slab in our DFT code (162 atoms): 286 s on 60 vCPUs (Intel Xeon).", "r²SCAN+rVV10 single point of a slab in our DFT code, 2 runs (66 to 96 atoms): 149 to 158 s each on 16 vCPUs (Intel Xeon)."]}